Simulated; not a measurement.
{"material": "amorphous Si₇₀N₃₀ at 2.320 g/cm³", "nominal_atomic_percent": {"N": 30.0, "Si": 70.0}, "how_its_cells_were_made": "Learned potentials (NEPs) cooled 6 melts of about 100 atoms (starting temperature 2900 to 3300 K) at 5.1 to 5.8 K/ps, at the stated density. Of several coolings of each, the amorphous one of lowest energy was annealed by the learned potential PET-MAD. The amorphous ones were 6 from NEP89. VASP, in r²SCAN+rVV10 without spin, then relaxed each glass's atoms at 0 K. Springs hindered gas molecules from forming while it was hot. The density is an input. So fast a quench leaves far more dangling bonds than a real film has, and the composition may really crystallise or unmix.", "cell": "Number 5 of 6. One cell's values scatter about the glass's.", "atoms_in_the_cell": {"N": 30, "Si": 70}, "structure": {"method": "A learned potential's quench, last relaxed in r²SCAN+rVV10 by our DFT code.", "cubic_cell_side_angstrom": 11.953, "positions_angstrom": {"N": [[5.32, 3.48, 4.4], [4.93, 3.52, 7.05], [4.41, 5.51, 2.58], [6.94, 1.95, 8.46], [5.42, 0.55, 4.14], [4.88, 0.72, 6.88], [9.93, 3.71, 5.01], [7.19, 8.44, 4.97], [0.31, 2.36, 5.84], [5.94, 5.78, 5.08], [7.56, 1.15, 5.85], [10.23, 0.88, 4.96], [8.51, 2.05, 3.26], [2.02, 0.61, 7.34], [0.98, 0.54, 3.71], [6.72, 7.18, 2.64], [2.07, 3.58, 7.54], [8.63, 6.03, 4.57], [11.16, 2.39, 2.91], [9.57, 5.85, 7.17], [2.93, 2.1, 5.39], [9.71, 2.26, 7.37], [3.32, 10.78, 3.39], [3.28, 5.05, 5.35], [4.16, 1.86, 9.25], [8.4, 11.13, 3.82], [7.63, 3.9, 6.46], [0.18, 1.61, 8.6], [6.38, 10.6, 5.66], [6.03, 10.01, 2.84]], "Si": [[3.27, 0.52, 6.2], [0.96, 6.84, 7.41], [6.07, 4.17, 5.87], [5.82, 6.04, 1.64], [7.57, 9.19, 8.45], [7.98, 2.3, 7.1], [1.26, 8.21, 9.39], [1.08, 3.32, 0.54], [4.9, 7.06, 10.14], [7.42, 7.38, 9.96], [5.24, 2.04, 7.95], [0.32, 6.73, 11.18], [11.34, 11.3, 11.3], [1.51, 4.87, 8.59], [7.7, 9.23, 11.74], [6.31, 8.68, 1.71], [2.67, 6.7, 5.72], [0.62, 3.45, 2.81], [3.17, 6.5, 1.81], [6.34, 9.04, 6.41], [0.83, 9.29, 3.73], [9.96, 8.75, 8.3], [6.65, 10.71, 10.13], [1.17, 0.11, 8.78], [4.58, 1.26, 1.33], [7.32, 1.16, 10.06], [11.3, 4.95, 9.9], [7.12, 6.85, 4.32], [2.91, 10.35, 5.1], [3.32, 3.6, 6.32], [9.52, 4.72, 1.31], [11.77, 10.09, 9.28], [3.36, 5.17, 10.13], [10.53, 1.99, 8.87], [8.58, 0.77, 4.5], [1.18, 2.13, 7.28], [11.94, 5.78, 3.17], [11.19, 0.73, 3.49], [3.58, 8.74, 9.02], [7.21, 4.28, 0.84], [6.05, 0.28, 5.73], [9.25, 10.94, 0.36], [10.58, 2.32, 5.82], [10.92, 6.84, 1.28], [3.21, 0.52, 9.94], [9.52, 6.3, 8.89], [1.63, 11.31, 0.31], [10.18, 6.9, 4.37], [2.6, 1.56, 0.08], [9.66, 1.23, 10.9], [10.67, 7.17, 6.65], [6.14, 2.41, 11.74], [10.76, 3.37, 11.66], [7.11, 10.03, 4.22], [8.94, 4.88, 5.86], [1.44, 2.08, 4.5], [7.2, 2.38, 2.21], [9.72, 10.88, 2.65], [10.58, 8.68, 2.92], [9.75, 3.3, 3.29], [4.6, 7.74, 0.42], [4.61, 5.05, 4.19], [4.88, 11.36, 2.9], [1.81, 7.22, 3.58], [4.27, 10.49, 10.48], [1.72, 11.18, 2.74], [2.04, 5.41, 0.08], [5.28, 2.11, 3.39], [4.09, 2.97, 10.6], [3.98, 8.58, 6.56]]}}, "density": {"method": "It's an input.", "g_per_cm3": 2.32}, "pressure": {"method": "The static pressure at that density, in r²SCAN+rVV10 by our DFT code.", "known_error": "It was within 1.5 GPa of VASP's in 19 films. It depends on the quench, and isn't a prediction of a deposited film's stress.", "gpa": -3.3}, "thermal_conductivity": {"method": "Calculated by the harmonic theory of Allen and Feldman, in r²SCAN+rVV10 without spin, by our plane-wave PAW DFT code. That relaxed the cell's atoms again at its volume, to 0.003 eV/Å, and found its force constants by perturbation theory, at 500 eV and the k-point (¼, ¼, ¼). They were interpolated to 4×4×4 wavevectors. The long-ranged forces of the Born charges are left out in this cell, where the filled and empty levels at that k-point, which may be a defect's, lie within 0.5 eV, and the levels there are smeared by 0.05 eV. A mode's diffusivity sums its couplings to the others by the heat flux, and we gave that sum's delta function a Gaussian's standard deviation of 1.3 meV, which is four spacings of the lower half of the modes. The modes have Bose–Einstein statistics, and the structure is frozen at every temperature. Anharmonicity, the long free paths of sound waves, any electrons' heat and a film's interfaces are left out.", "known_error": "It failed its check, and can read far too low. For 17 films of silicon nitride, silicon and carbon at room temperature, it gave a median 0.7 of the measured value, and 0.4 to 1.0 for eight in ten. It told them apart no better than one constant does. Hydrogenated silicon came out at a third of the measured value, and a bulk diamond-like carbon at under a tenth. Three carbon films read 0.8 to 1.5 at room temperature, and 0.4 to 0.9 at 100 K.", "cautions": ["Some of these results are doubtful; see the notes after them."], "at_300_k_w_per_m_k": 0.771, "along_x_y_and_z_at_300_k_w_per_m_k": [0.902, 0.767, 0.644], "by_temperature_w_per_m_k": {"100 K": 0.403, "150 K": 0.565, "200 K": 0.666, "250 K": 0.729, "300 K": 0.771, "400 K": 0.82, "500 K": 0.846, "600 K": 0.861}, "notes_on_the_results": {"cautions": ["In this cell, halving or doubling the Gaussian changes the value at 100 K by 10%."]}}, "notes_on_the_results": {"remarks": ["The cells that count have small voids, as 2% of their volume lies over 2.5 Å from any atom."]}, "run_times": ["r²SCAN+rVV10 relaxation, perturbation theory and Allen–Feldman sums in our DFT code (100 atoms): 672 s on 16 vCPUs (AMD EPYC)."]}